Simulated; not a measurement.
{"material": "amorphous Hf₆₉Sr₂₃Zr₈ oxynitride with 23% N", "family": "amorphous high-κ oxides", "design": {"base": "Hf", "second": "Sr", "second_percent": 23, "third": "Zr", "third_percent": 8, "fourth": null, "fourth_percent": 0, "nitrogen": 23}, "nominal_atomic_percent": {"Hf": 26.67, "N": 14.11, "O": 47.24, "Sr": 8.89, "Zr": 3.09}, "method": "One cell of this glass, which learned potentials quenched from the melt and DFT then relaxed. One cell's values scatter about the glass's. Springs kept the hot anions from pairing. So fast a quench leaves more disorder than a real glass has, and the composition may really crystallise or unmix. VASP then calculated the cells in r²SCAN+rVV10 at one k-point, without spin. A cell counts as relaxed if no force is over 0.15 eV/Å. A learned potential proposes how the ions follow a strain or a field, and directions in which it slides are pinned. That can leave one cell's modulus a fifth too high. The moduli are Voigt's averages, an upper bound. Neighbours are counted within 1.32 times the cation's usual distance to its three nearest anions, and their means are over the cations. The mean bond length averages each kind of bond's median. The formation energy is from the elements' crystals and molecules, whose runs had their own cutoff and k-meshes, with no correction. The electrons' responses are plain r²SCAN's. The spectrum is of independent electrons on a finer mesh, with the empty bands raised by HSE06's shift. Tauc's line is fitted where α is 30,000 to 200,000 per cm, and no gap is given where it ends well below the cells' lowest transitions. The index is at 633 nm, from ε∞ in a finite field, with that spectrum's dispersion.", "check_against_measurements": {"summary": "Against measurements on dense films and bulk glasses of oxides and oxynitrides, this method's mean error, and its root-mean-square error in a change, were: density 1% low and 5% (45 cases); Young's modulus 18% low and 21% (29 cases); index 1% high and 3% (34 cases); dielectric constant κ 3% low and 37% (76 cases); Tauc gap 13% low and 23% (31 cases, and 1 with no value). Over amorphous materials of all sorts, they were 1% high and 2% for 50 bond lengths, and 1% high and 13% for 53 coordination numbers. No formation energy or thermal conductivity was compared.", "properties": {"density": {"bar": "met", "least_change_taken_as_resolved": "12%"}, "Young's modulus": {"bar": "missed, with an error in a change of 21% (23% among films), against a bar of 11% and 64% for predicting no change", "least_change_taken_as_resolved": "26%"}, "refractive index": {"bar": "missed, with an error in a change of 4.1% among films, against a bar of 3.5% and 19% for predicting no change", "least_change_taken_as_resolved": "7%"}, "dielectric constant κ": {"bar": "missed, with an error in a change of 37% (45% among films), against a bar of 15% and 90% for predicting no change", "least_change_taken_as_resolved": "57%"}, "Tauc gap": {"bar": "missed, with an error in a change of 23%, against a bar of 9% and 39% for predicting no change", "least_change_taken_as_resolved": "26%"}, "mean bond length": {"bar": "missed, with an error in a change of 2.7% among films, against a bar of 2% and 22% for predicting no change", "least_change_taken_as_resolved": "4%"}, "mean coordination number": {"bar": "missed, with an error in a change of 13% (15% among films), against a bar of 10% and 69% for predicting no change", "least_change_taken_as_resolved": "17%"}}}, "atoms_in_the_cell": {"Hf": 26, "N": 14, "O": 46, "Sr": 9, "Zr": 3}, "density_g_per_cm3": 8.259, "youngs_modulus_gpa": 132.007, "mean_coordination": 6.421, "mean_bond_length_angstrom": 2.271, "formation_energy_ev_per_atom": -3.157, "static_dielectric_constant": 22.216, "refractive_index": 2.193, "tauc_gap_ev": 3.752, "bulk_modulus_gpa": 107.207, "shear_modulus_gpa": 50.977, "electronic_dielectric_constant": 4.595, "hse06_gap_between_levels_at_gamma_ev": 3.825, "failures": [], "structure_from_the_learned_potential": {"cubic_cell_side_angstrom": 11.045, "positions_angstrom": {"Hf": [[9.574, 9.425, 2.253], [1.088, 6.935, 0.718], [8.92, 5.651, 2.58], [2.982, 4.7, 10.452], [3.311, 8.353, 5.646], [1.175, 11.004, 0.319], [6.9, 7.79, 8.34], [6.19, 5.194, 10.013], [10.262, 9.071, 10.068], [10.724, 10.79, 4.814], [3.546, 2.608, 8.142], [7.127, 10.196, 10.285], [1.377, 10.599, 8.225], [9.77, 8.625, 6.987], [2.458, 1.66, 2.691], [6.932, 7.633, 1.651], [5.334, 2.979, 5.119], [1.96, 9.124, 2.861], [0.872, 6.63, 8.377], [9.212, 0.549, 7.722], [5.183, 10.773, 7.147], [7.68, 0.108, 4.806], [4.043, 0.953, 10.907], [1.993, 2.629, 5.56], [0.487, 3.838, 1.465], [3.856, 5.533, 7.341]], "N": [[2.293, 4.597, 8.42], [10.888, 0.084, 9.624], [8.962, 7.602, 1.741], [0.547, 8.679, 8.51], [2.014, 5.05, 1.065], [1.811, 1.736, 7.464], [10.814, 10.467, 6.823], [0.334, 9.223, 0.899], [7.226, 3.465, 10.075], [3.62, 3.926, 6.126], [2.671, 10.774, 9.985], [2.682, 10.87, 1.805], [0.078, 9.176, 3.677], [8.602, 9.097, 8.715]], "O": [[5.465, 4.258, 3.683], [8.729, 9.448, 5.424], [2.272, 6.713, 10.011], [1.338, 3.476, 3.345], [7.426, 9.484, 3.167], [9.361, 3.722, 1.743], [3.608, 1.911, 4.301], [5.351, 8.008, 2.896], [5.665, 10.893, 0.439], [6.505, 8.212, 10.788], [2.408, 7.38, 4.118], [3.316, 9.841, 7.166], [6.498, 1.534, 3.998], [10.739, 7.008, 10.265], [3.141, 9.838, 4.329], [9.449, 5.021, 4.355], [2.707, 7.85, 1.446], [9.297, 0.283, 3.349], [3.093, 2.666, 10.175], [7.812, 0.798, 9.356], [6.798, 3.444, 6.581], [7.201, 0.505, 6.954], [9.561, 2.443, 8.179], [4.728, 1.604, 6.731], [5.124, 6.691, 8.678], [5.846, 9.961, 5.402], [7.403, 6.598, 3.63], [0.393, 3.689, 6.097], [4.959, 7.262, 5.759], [5.019, 4.099, 8.637], [5.809, 9.571, 8.665], [4.08, 2.139, 1.548], [0.717, 1.728, 1.366], [8.748, 10.231, 0.425], [7.717, 6.139, 9.03], [2.432, 6.945, 6.943], [9.225, 1.147, 5.698], [7.65, 7.42, 6.554], [7.198, 5.643, 1.053], [10.661, 6.929, 6.604], [10.905, 5.834, 2.052], [0.134, 3.507, 10.45], [4.689, 5.214, 0.294], [10.534, 5.113, 8.355], [1.047, 1.122, 4.396], [5.055, 1.281, 9.105]], "Sr": [[9.302, 5.149, 10.455], [6.268, 3.26, 1.756], [8.708, 5.102, 6.659], [0.658, 5.86, 4.705], [3.945, 5.958, 2.749], [9.957, 2.727, 4.079], [3.937, 8.471, 10.246], [9.361, 1.784, 10.927], [5.041, 10.592, 2.968]], "Zr": [[0.415, 3.337, 8.318], [6.703, 2.447, 8.409], [6.715, 8.051, 4.726]]}}, "structure_relaxed_by_dft": {"cubic_cell_side_angstrom": 11.008, "positions_angstrom": {"Hf": [[9.536, 9.394, 2.247], [1.085, 6.928, 0.709], [8.873, 5.642, 2.549], [2.975, 4.7, 10.406], [3.324, 8.329, 5.621], [1.16, 10.978, 0.293], [6.864, 7.757, 8.315], [6.169, 5.186, 10.013], [10.217, 9.024, 10.032], [10.697, 10.767, 4.791], [3.54, 2.615, 8.101], [7.101, 10.154, 10.255], [1.39, 10.542, 8.176], [9.733, 8.568, 6.944], [2.47, 1.684, 2.666], [6.876, 7.613, 1.679], [5.324, 2.978, 5.094], [1.968, 9.102, 2.846], [0.877, 6.579, 8.336], [9.178, 0.524, 7.72], [5.156, 10.755, 7.152], [7.65, 0.104, 4.807], [4.025, 0.945, 10.879], [1.974, 2.636, 5.512], [0.474, 3.826, 1.462], [3.881, 5.549, 7.285]], "N": [[2.272, 4.597, 8.363], [10.841, 0.088, 9.588], [8.912, 7.581, 1.704], [0.527, 8.637, 8.463], [2.013, 5.024, 1.07], [1.797, 1.753, 7.421], [10.756, 10.414, 6.789], [0.349, 9.174, 0.896], [7.2, 3.44, 10.078], [3.616, 3.923, 6.082], [2.667, 10.723, 9.926], [2.711, 10.861, 1.759], [0.077, 9.132, 3.672], [8.561, 9.095, 8.674]], "O": [[5.492, 4.251, 3.647], [8.659, 9.394, 5.384], [2.256, 6.691, 9.99], [1.332, 3.48, 3.352], [7.389, 9.435, 3.134], [9.306, 3.691, 1.747], [3.616, 1.915, 4.281], [5.308, 7.978, 2.957], [5.662, 10.878, 0.451], [6.491, 8.175, 10.757], [2.408, 7.371, 4.102], [3.284, 9.825, 7.131], [6.484, 1.527, 3.969], [10.701, 6.979, 10.22], [3.121, 9.834, 4.315], [9.417, 5.012, 4.328], [2.72, 7.819, 1.444], [9.257, 0.276, 3.334], [3.082, 2.654, 10.126], [7.773, 0.795, 9.338], [6.786, 3.442, 6.555], [7.173, 0.497, 6.936], [9.486, 2.438, 8.162], [4.743, 1.626, 6.706], [5.1, 6.678, 8.673], [5.803, 9.917, 5.405], [7.391, 6.598, 3.614], [0.359, 3.68, 6.07], [4.955, 7.198, 5.812], [4.997, 4.107, 8.607], [5.777, 9.538, 8.647], [4.085, 2.172, 1.533], [0.722, 1.722, 1.37], [8.731, 10.211, 0.424], [7.691, 6.118, 9.019], [2.432, 6.948, 6.911], [9.199, 1.126, 5.688], [7.662, 7.377, 6.549], [7.168, 5.617, 1.064], [10.635, 6.875, 6.571], [10.858, 5.809, 2.009], [0.136, 3.478, 10.426], [4.656, 5.264, 0.31], [10.492, 5.083, 8.345], [1.062, 1.119, 4.361], [5.034, 1.257, 9.056]], "Sr": [[9.273, 5.128, 10.421], [6.326, 3.181, 1.769], [8.711, 5.06, 6.644], [0.66, 5.841, 4.68], [3.914, 5.891, 2.749], [9.889, 2.723, 4.076], [3.928, 8.43, 10.237], [9.307, 1.772, 10.922], [5.031, 10.583, 2.969]], "Zr": [[0.404, 3.302, 8.292], [6.694, 2.436, 8.383], [6.709, 8.033, 4.735]]}}, "run_times": ["melt and quench on the learned potential PET-MAD-S 1.6 (with VASP's single points, to correct its pressure), 6 runs (98 to 101 atoms): 6,199 to 9,953 s each on 4 vCPUs (AMD EPYC).", "r²SCAN+rVV10 relaxation in VASP, 6 runs (98 to 101 atoms): 420 to 2,061 s each on 16 vCPUs (AMD EPYC).", "r²SCAN response to a field in VASP, 4 runs (98 to 101 atoms): 1,881 to 2,629 s each on 16 vCPUs (AMD EPYC).", "r²SCAN+rVV10 force constants in VASP, 4 runs (98 to 101 atoms): 672 to 1,160 s each on 16 vCPUs (AMD EPYC).", "r²SCAN+rVV10 elastic constants in VASP, 6 runs (98 to 101 atoms): 1,006 to 2,847 s each on 16 vCPUs (AMD EPYC).", "HSE06 levels in VASP, 4 runs (98 to 101 atoms): 297 to 370 s each on 16 vCPUs (AMD EPYC).", "r²SCAN optical spectrum in VASP, 4 runs (98 to 101 atoms): 567 to 1,088 s each on 16 vCPUs (AMD EPYC, Intel Xeon)."]}